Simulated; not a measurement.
{"formula": "HgGa4P4Se", "space_group": "R3m", "property": "point defect", "of": {"defect": "Ga vacancy", "site": ["Ga", "3a", 0, 0, 0.5885]}, "method": {"name": "HSE06 supercell at one k-point, with the atoms held where r²SCAN left them after a search in PBEsol, and corrected for its size", "program": "VASP 6.6.1, with our DFT code for the band gap and the permittivities, and pydefect 0.10.1 for the correction"}, "notes": ["The remaining notes are on the crystal's structure and ground state.", "With spin–orbit coupling a gap in r²SCAN is usually too narrow, so it needn't be nearer the real one than the gap without."], "caution": "Some of these results are doubtful; see the notes after them.", "values": {"host_band_gap_eV": 1.63, "stable_charges": null, "transition_levels": [{"charges": "+2/0", "above_valence_band_eV": null, "below_conduction_band_eV": null}, {"charges": "0/-1", "above_valence_band_eV": 0.41, "below_conduction_band_eV": 1.22}, {"charges": "-1/-3", "above_valence_band_eV": null, "below_conduction_band_eV": null}]}, "structure": {"cell": {"a": 3.904, "c": 49.27}, "sites": [["Hg", "3a", 0, 0, 0], ["Ga", "3a", 0, 0, 0.1919], ["Ga", "3a", 0, 0, 0.398], ["Ga", "3a", 0, 0, 0.5885], ["Ga", "3a", 0, 0, 0.795], ["P", "3a", 0, 0, 0.0494], ["P", "3a", 0, 0, 0.2399], ["P", "3a", 0, 0, 0.4461], ["P", "3a", 0, 0, 0.843], ["Se", "3a", 0, 0, 0.6374]], "relaxed_in": "r²SCAN", "starting_structure": "a calculated one, made by putting other elements into a structure from the Materials Project or the Crystallography Open Database and relaxing it with the learned potential PET-OMat"}, "ground_state": {"method": "r²SCAN", "program": "our DFT code", "energy_above_hull_meV_per_atom": 29, "magnetic_order": "none"}, "notes_on_the_results": {"notes": ["Charges from +3 to −3 were calculated, in a supercell of 70 atoms whose images lie 10.3 Å apart. There, at one mean-value k-point, away from Γ, VASP relaxed 31 defect structures with PBEsol, and then, with r²SCAN, the best at each charge that the defect held. A relaxation stops, often at its first step in the second functional, once it is predicted to gain under 4 meV more in the first or 8 meV in the second, and that gain is counted. One that runs out of steps may have up to 50 meV left. The size correction (after Kumagai and Oba) uses a static permittivity of 12.9 to 14.5 by axis. Of three sites it is on the one that is lowest at a charge of −3, by 0.56 and 0.73 eV in PBEsol. Its other charges were started only there, and on another site its levels may differ. Of the four sites that Ga has, only three were calculated.", "VASP then ran HSE06 on seven of the defect's structures and on the perfect cell, with the atoms held. Those are the states that were stable in r²SCAN or might become so, and the hybrid hasn't tested any other charge. The valence-band top is the perfect cell's highest level, moved by r²SCAN's step from its k-point to the true top, and the gap of 1.6 eV is HSE06's by our DFT code. These values leave out spin–orbit coupling, which narrows the ground state's gap by 0.11 eV.", "The study in r²SCAN has these doubts. At a charge of −2 the search missed a lower structure, that of the next charge, so its energy and levels aren't settled. That charge may be the lowest in mid-gap, so the energy there isn't settled. The hybrid ran only on its structures, so a level beside a charge of −2 isn't settled here either.", "At a charge of +1 it was run only without spin, between two states that have spin. So a lower state there may have been missed, and the level that skips it isn't settled.", "As the Fermi level rises through the gap, the defect's charge seems to go from +2 to 0, then −1, then −3. (+2/0) isn't settled, and came out 0.19 eV above the valence-band top and 1.44 eV below the conduction-band bottom. It takes more than one electron at once, but there the charge +1 lies 0.10 eV higher, so near that a negative U isn't shown. (0/−1) lies 0.41 eV above the valence-band top and 1.22 eV below the conduction-band bottom. (−1/−3) isn't settled, and came out 1.19 eV above the valence-band top and 0.44 eV below the conduction-band bottom. It takes more than one electron at once (negative U), and there the charge −2 lies 0.32 eV higher.", "Counting from the valence-band top, the study from r²SCAN's energies, in the same gap, has (+2/0) at 0.10 eV; (0/−1) at 0.41 eV; (−1/−3) at 1.09 eV. Not all of that study's levels are settled.", "At a charge of −3, its 3 nearest P (at first 2.38 Å away) move about 0.15 Å inwards, and its nearest Se (at first 2.41 Å away) moves about 0.2 Å inwards. At a charge of −1, one Se atom nearby moves 2.1 Å, into the empty site, and then has 2 P at 2.32 Å. At a charge of 0, with one unpaired electron and 81% of the atoms' spin on one P and one Se, one Se atom nearby moves 2.2 Å, into the empty site, and then has 2 P at 2.33 Å. At a charge of +2, with one unpaired electron and 80% of the atoms' spin on three P and one Se, one Se atom nearby moves 2.5 Å, into the empty site, and then has 3 P at 2.42 to 2.52 Å.", "At a charge of −1 or above, the vacancy's holes can bond the anions around it in many ways. So further starting structures brought those anions together, or moved one towards the empty site. The most promising new structures, if any, were also relaxed in r²SCAN, and count where it finds them clearly lower. A still lower one isn't ruled out. That near the valence-band top, and at so high a charge, (+2/0) may not lie in the gap at all, given the error of the correction for the cell's size.", "At a charge of +2 it has in effect become Se on Ga's site beside a vacancy of Se. No barrier to that change was calculated, so a plain vacancy may persist, with other levels. Only the nearest neighbours are listed, so longer bonds may be left out.", "The remaining notes are on the crystal's structure and ground state.", "Without spin–orbit coupling, a narrow gap in r²SCAN of a compound of Sb, Te, Hg or Tl can be too wide as well as too narrow."], "on_the_method": {"known_error": "This sort of defect wasn't checked systematically, but donors' levels deeper than 0.1 eV were 0.3 eV from measured ones on average, and anion vacancies' 0.5 eV."}}, "run_times": {"this_property": ["Our DFT code, r²SCAN single point (10 atoms, 49 k-points): 11 s on 4 vCPUs (AMD EPYC).", "Our DFT code, HSE06 single point with band energies (10 atoms, 100 k-points, bands at 2 k-points): 40 min on 16 vCPUs (AMD EPYC).", "Our DFT code, r²SCAN single point with band energies (10 atoms, 121 k-points, bands at 4 k-points): 13 s on 4 vCPUs (AMD EPYC).", "Our DFT code, r²SCAN DFPT Γ-point phonons, permittivity and Born charges with their ground state (10 atoms, 128 k-points, 1,024-point k-mesh for the density and further k-points of its own for the field's response): 2.3 min on 16 vCPUs (AMD EPYC).", "pydefect, finite-size charge corrections, 43 runs: 2 to 3 s each on 4 vCPUs, summing to 96 s.", "Its runs, timed or not, include those on the perfect crystal, and the semilocal search for the defect's structures."]}}